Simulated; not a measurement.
{"series": "The Mo–Al system", "what_changes": "the share of Al, and with it the structure", "about": "These values are gathered from the members' own records, and the series may have further members that aren't given here. A pair of members is compared in the methods that have both. The methods disagree on it if two put it in opposite orders, each by more than any stated margin, and it's otherwise too close to tell if one is within that margin. Signs are counted likewise. A percentage is null where the mean size is within the margin. Agreement between methods doesn't show that they're right.", "quantities": [{"quantity": "the mean ρλ at 295 K, in 1e-16 Ω m²", "methods_and_checks": ["Plane-wave PAW DFT in our DFT code, on perfect crystals, each at its functional's own 0 K lattice."], "members": [{"member": "Cu (fcc), as the reference", "r²SCAN": 6.57, "PBEsol": 6.52, "RPBE": 6.92, "r²SCAN with spin–orbit coupling": 6.58, "LAK": 6.59, "TASK": 6.57, "HSE06": 6.58, "r²SCAN in VASP": 6.57}, {"member": "Mo (bcc)", "r²SCAN": 6.23, "PBEsol": 5.86, "RPBE": 6.2, "r²SCAN with spin–orbit coupling": 6.31, "LAK": 6.46, "TASK": 6.12, "HSE06": 6.77, "r²SCAN in VASP": 6.31}, {"member": "Mo3Al (A15)", "note": "In HSE06 the program warned of a possible lower state, with a gap or unpaired spins, though true metals can get that warning too. A search of the primitive cell found none.", "r²SCAN": 14.4, "PBEsol": 14.6, "RPBE": 14.6, "r²SCAN with spin–orbit coupling": 14.5, "LAK": 14.0, "TASK": 14.6, "HSE06": 14.2}, {"member": "Al8Mo3 (space group C2/m)", "note": "It has a gap in HSE06, so it may be no metal. A hybrid's coarse mesh can open a false gap.", "r²SCAN": 453.0, "PBEsol": 373.0, "RPBE": 437.0, "r²SCAN with spin–orbit coupling": 456.0, "LAK": 491.0, "TASK": 520.0}, {"member": "Al5Mo (space group R-3c)", "note": "In HSE06 the program warned of a possible lower state, with a gap or unpaired spins, though true metals can get that warning too. A search of the primitive cell found none.", "r²SCAN": 21.4, "PBEsol": 21.4, "RPBE": 22.1, "r²SCAN with spin–orbit coupling": 21.4, "LAK": 21.5, "TASK": 21.4, "HSE06": 21.8}], "agreement": {"margin": 0.05, "PBEsol against r²SCAN": {"on_each_member's_sign": {"agree": 5, "disagree": 0}, "on_each_pair's_order": {"agree": 10, "disagree": 0}, "mean_difference": -16.0, "mean_absolute_difference_as_percent_of_the_mean_size": 16.1, "mean_absolute_difference_in_changes_between_members_as_percent_of_their_mean_size": 17.7}, "RPBE against r²SCAN": {"on_each_member's_sign": {"agree": 5, "disagree": 0}, "on_each_pair's_order": {"agree": 10, "disagree": 0}, "mean_difference": -2.96, "mean_absolute_difference_as_percent_of_the_mean_size": 3.4, "mean_absolute_difference_in_changes_between_members_as_percent_of_their_mean_size": 3.7}, "r²SCAN with spin–orbit coupling against r²SCAN": {"on_each_member's_sign": {"agree": 5, "disagree": 0}, "on_each_pair's_order": {"agree": 10, "disagree": 0}, "mean_difference": 0.638, "mean_absolute_difference_as_percent_of_the_mean_size": 0.6, "mean_absolute_difference_in_changes_between_members_as_percent_of_their_mean_size": 0.7}, "LAK against r²SCAN": {"on_each_member's_sign": {"agree": 5, "disagree": 0}, "on_each_pair's_order": {"agree": 10, "disagree": 0}, "mean_difference": 7.59, "mean_absolute_difference_as_percent_of_the_mean_size": 7.7, "mean_absolute_difference_in_changes_between_members_as_percent_of_their_mean_size": 8.5}, "TASK against r²SCAN": {"on_each_member's_sign": {"agree": 5, "disagree": 0}, "on_each_pair's_order": {"agree": 10, "disagree": 0}, "mean_difference": 13.4, "mean_absolute_difference_as_percent_of_the_mean_size": 13.4, "mean_absolute_difference_in_changes_between_members_as_percent_of_their_mean_size": 14.8}, "HSE06 against r²SCAN": {"on_each_member's_sign": {"agree": 4, "disagree": 0}, "on_each_pair's_order": {"agree": 5, "disagree": 1}, "mean_difference": 0.188, "mean_absolute_difference_as_percent_of_the_mean_size": 2.4, "mean_absolute_difference_in_changes_between_members_as_percent_of_their_mean_size": 4.9}, "r²SCAN in VASP against r²SCAN": {"on_each_member's_sign": {"agree": 2, "disagree": 0}, "on_each_pair's_order": {"agree": 1, "disagree": 0}, "mean_difference": 0.04, "mean_absolute_difference_as_percent_of_the_mean_size": 0.6, "mean_absolute_difference_in_changes_between_members_as_percent_of_their_mean_size": 23.5}}}, {"quantity": "the bulk's mean phonon-limited resistivity at 295 K, in µΩ cm", "methods_and_checks": [{"for": ["Cu (fcc), as the reference", "Mo (bcc)"], "about": "Plane-wave PAW DFT in our DFT code, on perfect crystals, each at its functional's own 0 K lattice. The linearised Boltzmann equation was solved with harmonic phonons and their couplings from density-functional perturbation theory. It leaves out thermal expansion, anharmonicity, defects, and scattering by other electrons or by spins. A mean resistivity is that of the mean conductivity. A mean free path is the Fermi surface's ρλ over the resistivity, unless it's weighted by the current. This method passed its lab check on elemental metals. At room temperature the main method differed from the measured phonon-limited resistivities of 7 nonmagnetic cubic metals by 8% on average (6 too low), and gave no value for one hexagonal one. In the one magnet, whose scattering by spins it leaves out, it was 55% too low. It differed from less certain values for Ru by 13% on average (all too low)."}, {"for": ["Mo3Al (A15)", "Al8Mo3 (space group C2/m)", "Al5Mo (space group R-3c)"], "about": "Plane-wave PAW DFT in our DFT code, on perfect crystals, each at its functional's own 0 K lattice. The linearised Boltzmann equation was solved with harmonic phonons and their couplings from density-functional perturbation theory. It leaves out thermal expansion, anharmonicity, defects, and scattering by other electrons or by spins. A mean resistivity is that of the mean conductivity. A mean free path is the Fermi surface's ρλ over the resistivity, unless it's weighted by the current. This method missed its lab check. At room temperature the main method differed from the measured phonon-limited resistivities of 10 compounds by a factor of 1.6 on average (7 too low). Studies of one compound can differ by 70%. It differed from 16 less certain values, most of which include defects' resistance, by a factor of 1.9 on average (15 too low)."}], "members": [{"member": "Cu (fcc), as the reference", "r²SCAN": 1.66, "PBEsol": 1.62, "RPBE": 1.87}, {"member": "Mo (bcc)", "r²SCAN": 5.29, "PBEsol": 5.18, "RPBE": 5.8, "r²SCAN with spin–orbit coupling": 5.36}, {"member": "Mo3Al (A15)", "r²SCAN": 21.2, "PBEsol": 19.0, "RPBE": 23.2, "r²SCAN with spin–orbit coupling": 21.7}, {"member": "Al8Mo3 (space group C2/m)", "note": "It has a gap in HSE06, so it may be no metal. A hybrid's coarse mesh can open a false gap.", "r²SCAN": 204.0, "PBEsol": 209.0, "RPBE": 226.0, "r²SCAN with spin–orbit coupling": 203.0}, {"member": "Al5Mo (space group R-3c)", "r²SCAN": 20.1, "PBEsol": 20.1, "RPBE": 22.1, "r²SCAN with spin–orbit coupling": 20.1}], "agreement": {"margin": 0.05, "PBEsol against r²SCAN": {"on_each_member's_sign": {"agree": 5, "disagree": 0}, "on_each_pair's_order": {"agree": 9, "disagree": 1}, "mean_difference": 0.53, "mean_absolute_difference_as_percent_of_the_mean_size": 2.9, "mean_absolute_difference_in_changes_between_members_as_percent_of_their_mean_size": 3.4}, "RPBE against r²SCAN": {"on_each_member's_sign": {"agree": 5, "disagree": 0}, "on_each_pair's_order": {"agree": 10, "disagree": 0}, "mean_difference": 5.34, "mean_absolute_difference_as_percent_of_the_mean_size": 10.6, "mean_absolute_difference_in_changes_between_members_as_percent_of_their_mean_size": 10.7}, "r²SCAN with spin–orbit coupling against r²SCAN": {"on_each_member's_sign": {"agree": 4, "disagree": 0}, "on_each_pair's_order": {"agree": 6, "disagree": 0}, "mean_difference": -0.107, "mean_absolute_difference_as_percent_of_the_mean_size": 0.6, "mean_absolute_difference_in_changes_between_members_as_percent_of_their_mean_size": 0.8}}}, {"quantity": "the mean resistivity of a 10 nm square line with diffuse walls at 295 K, in µΩ cm", "methods_and_checks": ["Plane-wave PAW DFT in our DFT code, on perfect crystals, each at its functional's own 0 K lattice. Each film or square line is a flawless single crystal at 295 K, with the bulk's bands, and with walls that are assumed to scatter every electron diffusely. Grain boundaries, liners, surface states and confinement are left out, so the narrowest widths only show that model's limit. It's solved in the relaxation-time approximation, in which each state takes the transport time of the nearest patch of the Fermi surface in the bulk's full Boltzmann solution for scattering by phonons. A mean is over 192 evenly spread orientations, as for long grains in series. This model passed its lab check on elemental metals' films. With diffuse faces the main method differed from 16 measured rises in resistivity of thin single-crystal films, of 6 elemental metals and nearly all from one laboratory, by 39% on average (12 too low), where our limit for passing is 50%, and gave about half of the one magnet's. It differed from 12 less certain values by a factor of 1.5 on average. An earlier study of this model missed a stricter limit on more films. Lines are unchecked. No compound has a firm check."], "members": [{"member": "Cu (fcc), as the reference", "r²SCAN": 8.12, "PBEsol": 8.03, "RPBE": 8.68}, {"member": "Mo (bcc)", "r²SCAN": 11.5, "PBEsol": 11.0, "RPBE": 12.0, "r²SCAN with spin–orbit coupling": 11.7}, {"member": "Mo3Al (A15)", "r²SCAN": 34.7, "PBEsol": 32.6, "RPBE": 36.7, "r²SCAN with spin–orbit coupling": 35.1}, {"member": "Al8Mo3 (space group C2/m)", "note": "It has a gap in HSE06, so it may be no metal. A hybrid's coarse mesh can open a false gap.", "r²SCAN": 853.0, "PBEsol": 703.0, "RPBE": 850.0, "r²SCAN with spin–orbit coupling": 857.0}, {"member": "Al5Mo (space group R-3c)", "r²SCAN": 41.5, "PBEsol": 41.6, "RPBE": 44.2, "r²SCAN with spin–orbit coupling": 41.7}], "agreement": {"margin": 0.2, "PBEsol against r²SCAN": {"on_each_member's_sign": {"agree": 5, "disagree": 0}, "on_each_pair's_order": {"agree": 10, "disagree": 0}, "mean_difference": -30.5, "mean_absolute_difference_as_percent_of_the_mean_size": 16.1, "mean_absolute_difference_in_changes_between_members_as_percent_of_their_mean_size": 17.6}, "RPBE against r²SCAN": {"on_each_member's_sign": {"agree": 5, "disagree": 0}, "on_each_pair's_order": {"agree": 10, "disagree": 0}, "mean_difference": 0.552, "mean_absolute_difference_as_percent_of_the_mean_size": 0.9, "mean_absolute_difference_in_changes_between_members_as_percent_of_their_mean_size": 0.8}, "r²SCAN with spin–orbit coupling against r²SCAN": {"on_each_member's_sign": {"agree": 4, "disagree": 0}, "on_each_pair's_order": {"agree": 6, "disagree": 0}, "mean_difference": 1.2, "mean_absolute_difference_as_percent_of_the_mean_size": 0.5, "mean_absolute_difference_in_changes_between_members_as_percent_of_their_mean_size": 0.5}}}]}